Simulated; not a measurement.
{"series": "Core levels after adsorption of compounds of W on bare Al(111)", "what_changes": "the ligands", "about": "These values are gathered from the members' own records, and the series may have further members that aren't given here. A pair of members is compared in the methods that have both. The methods disagree on it if two put it in opposite orders, each by more than any stated margin, and it's otherwise too close to tell if one is within that margin. Signs are counted likewise. A percentage is null where the mean size is within the margin. Agreement between methods doesn't show that they're right.", "quantities": [{"quantity": "W 4f7/2 binding energy from the Fermi level, in eV", "methods_and_checks": ["Plane-wave PAW DFT in VASP 6.6.1, as the difference of total energies with and without a core hole, corrected on a surface for the hole's periodic images. Each functional takes the same structure, which r²SCAN+rVV10 in our DFT code relaxed, mostly from a learned potential's proposal. Each element's binding energies are tied to one measured line, so the functionals' agreement on their size shows little, and it's their changes between members that test them. The runs have a frozen core, and on our test molecules r²SCAN's 2p shifts of Al, Si, P and S were on average 6 to 7% larger than all-electron PySCF's, by up to 0.6 eV, and some metals' were off by as large a share or more. A small shift whose initial- and final-state parts nearly cancel can be off by a larger one. A member with unlike atoms of an element gives the sort that its note names. Unless the quantity names an element, that atom can be of another element from one member to the next, as the one that binds comes first. Outside metals each face has its own zero, its vacuum level, so a change of binding energy between faces includes that of their potentials, and spectra wouldn't show it as it stands. Members can differ in their site and coverage, and their own records have the known errors."], "members": [{"member": "WCl5", "note": "4f7/2 of W in WCl5, bonded to 5 Cl, and to 4 Al of the surface; its own record has a doubt; its sort is unchecked against measurements", "r²SCAN": 31.77, "RPBE": 31.68, "PBEsol": 31.64}, {"member": "WF6", "note": "4f7/2 of W in WF6, bonded to 6 F; its own record has a doubt; its sort is unchecked against measurements", "r²SCAN": 32.81, "RPBE": 32.97, "PBEsol": 33.03}], "agreement": {"margin": 0.1, "all methods": {"on_each_member's_sign": {"agree": 2, "disagree": 0}, "on_each_pair's_order": {"agree": 1, "disagree": 0}}, "RPBE against r²SCAN": {"on_each_member's_sign": {"agree": 2, "disagree": 0}, "on_each_pair's_order": {"agree": 1, "disagree": 0}, "mean_difference": 0.035, "mean_absolute_difference_as_percent_of_the_mean_size": 0.4, "mean_absolute_difference_in_changes_between_members_as_percent_of_their_mean_size": 24.0}, "PBEsol against r²SCAN": {"on_each_member's_sign": {"agree": 2, "disagree": 0}, "on_each_pair's_order": {"agree": 1, "disagree": 0}, "mean_difference": 0.045, "mean_absolute_difference_as_percent_of_the_mean_size": 0.5, "mean_absolute_difference_in_changes_between_members_as_percent_of_their_mean_size": 33.7}}}, {"quantity": "shift from the substrate's own line, of a surface atom that the species has changed, in eV", "methods_and_checks": ["Plane-wave PAW DFT in VASP 6.6.1, as the difference of total energies with and without a core hole, corrected on a surface for the hole's periodic images. Each functional takes the same structure, which r²SCAN+rVV10 in our DFT code relaxed, mostly from a learned potential's proposal. Each element's binding energies are tied to one measured line, so the functionals' agreement on their size shows little, and it's their changes between members that test them. The runs have a frozen core, and on our test molecules r²SCAN's 2p shifts of Al, Si, P and S were on average 6 to 7% larger than all-electron PySCF's, by up to 0.6 eV, and some metals' were off by as large a share or more. A small shift whose initial- and final-state parts nearly cancel can be off by a larger one. A member with unlike atoms of an element gives the sort that its note names. Unless the quantity names an element, that atom can be of another element from one member to the next, as the one that binds comes first. Outside metals each face has its own zero, its vacuum level, so a change of binding energy between faces includes that of their potentials, and spectra wouldn't show it as it stands. Members can differ in their site and coverage, and their own records have the known errors."], "members": [{"member": "WCl5", "note": "2p3/2 of surface Al bonded to 6 Al, and to Cl and W of the species; its sort is unchecked against measurements", "r²SCAN": 0.24, "RPBE": 0.26, "PBEsol": 0.26}, {"member": "WF6", "note": "2p3/2 of surface Al bonded to 9 Al, and to F of the species; its sort is unchecked against measurements", "r²SCAN": 0.56, "RPBE": 0.58, "PBEsol": 0.57}], "agreement": {"margin": 0.1, "all methods": {"on_each_member's_sign": {"agree": 2, "disagree": 0}, "on_each_pair's_order": {"agree": 1, "disagree": 0}}, "RPBE against r²SCAN": {"on_each_member's_sign": {"agree": 2, "disagree": 0}, "on_each_pair's_order": {"agree": 1, "disagree": 0}, "mean_difference": 0.02, "mean_absolute_difference_as_percent_of_the_mean_size": 5.0, "mean_absolute_difference_in_changes_between_members_as_percent_of_their_mean_size": 0.0}, "PBEsol against r²SCAN": {"on_each_member's_sign": {"agree": 2, "disagree": 0}, "on_each_pair's_order": {"agree": 1, "disagree": 0}, "mean_difference": 0.015, "mean_absolute_difference_as_percent_of_the_mean_size": 3.7, "mean_absolute_difference_in_changes_between_members_as_percent_of_their_mean_size": 3.1}}}]}